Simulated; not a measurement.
{"material": "amorphous SiO₂/largely crystalline HfO₂ with an oxide layer of Sn, at 3.6×10¹⁴ cations/cm²", "family": "thinner and thicker dipole layers between amorphous silica and largely crystalline hafnia", "design": {"dopant": "Sn", "codopant": null, "share": 50, "cations": 4}, "added_cations_1e14_per_cm2": {"Sn": 3.63}, "method": "Learned potentials made this structure. NEP89 quenched the two films, and PET-MAD relaxed them, and then, with every mass set to 25 u, melted the middle of the stack at 5000 K, held it at 3200 K for 4.5 ps, cooled it to 1400 K in 9 ps and then to 100 K, and relaxed it. r²SCAN at 500 eV (PAW, Γ point, dipole correction) then relaxed it for up to 12 steps, towards 0.12 eV/Å. Atoms tagged 0 stayed where the potentials put them, and those tagged 2 moved as one body. The undoped stacks' and crystalline oxides' values were calculated beforehand in the DFT code, with the same PAW files. A threshold shift is the vacuum step of a blank, which is the same stack with a layer of HfO₂, less this stack's. The blank's layer has as many cations as this one. What HSE06 adds to the blank is taken from a blank with eight. No cell was tested for whether bonds still join the silica to the hafnia.", "check_against_measurements": "At this dose the method failed its check. With La, Al and Y, mean shifts from the blank were 0.165 V off, where predicting no shift gives 0.166, though the three came out in the measured order. From the stack with no layer, which wasn't the check's zero, they were 0.05 V off. The measured values were interpolated or scaled from other doses, and the other elements and quantities are unchecked at this one. No measured shift was compared for Sn.", "limits": "There is no silicon channel, gate metal or fixed charge, and the layer was put at the interface by hand. The potentials have no explicit long-range electrostatics. PET-MAD's energies favour large dipoles more than r²SCAN's do, so it probably exaggerates differences between layers. The slab's free faces can set its gap. The melt's height is fixed by an assumed volume for each oxide, which the added thickness mostly repeats.", "note": "This is one small glass. Its step scatters from glass to glass by 0.6 to 1.2 V, depending on the layer, so only the mean of many is a prediction. A state's shares are as the DFT code divides it among the atoms, and another division would give other shares.", "zero_of_the_shifts": "The blank only adds HfO₂ to HfO₂, which should shift nothing, yet its vacuum step lies 0.21 ± 0.05 V from that of the stack with no layer, for an unknown cause. So the zero of these shifts is unsure by about that much, and those from the blank were mostly more negative than the measured ones. This layer's mean shift is negative from the blank and positive from the stack with no layer, so the calculation doesn't show which way it moves a threshold.", "threshold_shift_of_all_cells_V": {"mean": -0.082, "standard_error": 0.066, "cells": 118, "mean_from_the_stack_with_no_layer": 0.111}, "r2SCAN": {"vacuum_step_hafnia_less_silica_eV": -2.373, "slab_gap_eV": 3.424, "highest_filled_state_shares": {"O": 0.97, "Si": 0.02, "Hf": 0.0, "Sn": 0.01}, "lowest_empty_state_shares": {"O": 0.56, "Si": 0.03, "Hf": 0.07, "Sn": 0.34}, "threshold_shift_V": 1.03, "largest_force_left_eV_per_angstrom": 0.317, "dopants": {"Sn": {"effective_coordination_number": 4.6, "oxygen_bond_angstrom": 2.0, "share_of_its_oxygens_on_Si": 0.65, "share_of_its_oxygens_on_Hf": 0.47}}, "Si_O_Si_bridges": 40, "oxygens_on_one_Si": 16, "O_O_bonds": 0}, "structure_from_the_learned_potentials": {"cell_angstrom": [10.5, 10.5, 28.0], "elements": "O O O O O Si Si O Si Si Si O Si Si O O O Si O Si Si O O Si Si Si O O O O O Si O O O O O O O O Si O O O Si O O O O O O O O Si O O O Si Si O Si Si Si O Si O Si O O O O O Hf O O O Hf O Hf O O O O O O O Hf O O O Hf Hf O O O O Hf O O O O O O Hf Hf O Hf O Hf O O Hf O O Hf Hf O O Hf O Hf O Hf O Hf O Hf O O Hf O Hf O O Hf O O O O O O O Hf Hf O O O Sn O Sn O Sn O O O Sn", "tags": "101011000000111100101101001100010011001110100001010111001011010010110110211222221212112212212221212111111112222111222112211211122212121221211211111111111111", "positions_angstrom": [[10.005, 7.339, 10.551], [6.463, 9.793, 5.292], [6.174, 6.566, 12.828], [7.145, 3.904, 5.673], [4.917, 4.786, 11.432], [9.358, 0.782, 9.068], [5.062, 9.721, 6.13], [4.737, 3.018, 6.216], [2.286, 0.317, 6.21], [1.471, 7.931, 7.479], [6.609, 5.971, 8.565], [3.157, 4.156, 7.946], [2.108, 5.143, 11.939], [9.736, 5.906, 11.273], [1.359, 8.242, 9.087], [2.763, 3.748, 12.509], [5.326, 6.929, 8.191], [5.747, 4.28, 6.408], [2.774, 6.307, 12.8], [3.699, 2.698, 7.406], [0.371, 8.69, 10.297], [4.586, 2.22, 11.351], [3.79, 0.089, 5.574], [4.36, 3.526, 12.283], [8.681, 3.822, 6.241], [6.807, 9.943, 8.559], [9.964, 9.98, 9.846], [0.703, 2.28, 15.483], [4.597, 8.189, 6.02], [6.177, 4.528, 7.959], [0.676, 4.201, 8.585], [3.756, 1.706, 10.039], [8.748, 3.639, 7.861], [8.982, 10.395, 5.353], [0.504, 5.229, 12.033], [6.706, 6.096, 10.17], [1.889, 9.407, 6.921], [8.011, 6.479, 7.844], [9.762, 2.194, 9.781], [7.724, 0.735, 8.999], [2.151, 4.066, 9.222], [4.516, 2.015, 8.625], [5.2, 3.538, 13.7], [9.978, 0.842, 7.569], [9.97, 1.032, 5.953], [5.452, 10.163, 7.669], [8.366, 7.775, 5.53], [2.375, 2.585, 9.912], [2.732, 6.909, 7.226], [2.318, 8.644, 14.152], [0.962, 0.732, 5.346], [3.584, 5.835, 18.903], [8.659, 6.208, 12.41], [1.016, 9.216, 13.353], [9.45, 2.54, 5.594], [2.49, 1.681, 7.083], [4.518, 7.438, 10.996], [7.912, 9.303, 5.871], [6.056, 10.051, 14.057], [6.432, 9.22, 9.932], [9.066, 6.73, 6.585], [5.571, 6.258, 11.338], [4.341, 6.862, 6.881], [4.889, 5.607, 5.976], [1.711, 1.06, 15.111], [9.337, 5.275, 5.903], [9.723, 3.693, 9.14], [3.548, 0.106, 10.21], [0.046, 7.358, 6.915], [2.412, 5.213, 10.324], [9.211, 4.783, 10.218], [7.828, 9.237, 7.505], [9.504, 9.368, 21.168], [9.017, 5.966, 18.84], [1.552, 2.107, 18.333], [0.116, 0.618, 20.888], [6.835, 7.618, 22.259], [5.684, 2.368, 22.698], [4.244, 2.366, 21.179], [2.876, 9.36, 22.641], [6.874, 9.658, 18.124], [0.432, 5.868, 22.704], [6.122, 4.186, 16.063], [5.684, 5.871, 22.698], [4.506, 6.054, 15.169], [1.057, 6.078, 15.424], [6.836, 4.119, 22.264], [2.874, 5.863, 22.652], [6.227, 7.36, 17.421], [0.117, 4.116, 20.892], [9.501, 2.368, 21.171], [10.252, 5.95, 16.879], [2.839, 0.616, 20.693], [5.364, 4.116, 20.882], [2.875, 2.358, 22.657], [5.104, 10.136, 12.749], [9.502, 5.868, 21.167], [3.939, 2.312, 19.148], [0.432, 2.365, 22.708], [9.068, 4.156, 16.869], [6.9, 2.256, 18.027], [3.2, 1.706, 14.937], [6.125, 1.02, 14.79], [4.908, 2.28, 15.741], [7.796, 4.016, 18.488], [0.923, 4.515, 17.803], [0.108, 9.392, 17.419], [5.366, 7.614, 20.873], [4.247, 5.864, 21.178], [2.842, 7.604, 20.692], [8.123, 2.372, 22.636], [2.628, 7.76, 18.645], [5.414, 9.053, 15.162], [0.91, 7.387, 17.8], [1.584, 7.613, 22.278], [1.582, 4.113, 22.284], [8.092, 4.118, 20.679], [6.265, 5.172, 18.645], [7.932, 7.724, 18.459], [8.092, 0.622, 20.679], [6.833, 0.619, 22.262], [9.522, 0.671, 17.182], [2.942, 0.63, 18.46], [8.123, 9.369, 22.629], [2.679, 3.857, 18.593], [1.097, 0.288, 13.808], [8.025, 0.744, 18.558], [2.839, 4.106, 20.7], [0.433, 9.366, 22.705], [4.249, 9.364, 21.17], [3.803, 3.893, 16.981], [1.584, 0.614, 22.28], [1.664, 0.03, 16.449], [0.12, 7.619, 20.884], [4.96, 5.657, 17.232], [5.684, 9.368, 22.692], [8.124, 5.872, 22.631], [9.178, 7.88, 16.876], [8.094, 7.616, 20.676], [4.067, 9.305, 18.977], [3.642, 7.637, 16.917], [5.362, 0.618, 20.877], [10.436, 2.65, 17.227], [5.182, 9.134, 17.081], [10.178, 8.467, 13.902], [1.547, 9.581, 18.809], [7.827, 6.298, 15.031], [4.808, 9.35, 11.016], [4.457, 0.646, 17.064], [8.371, 7.658, 13.692], [9.284, 2.467, 19.071], [6.21, 5.268, 14.367], [1.108, 9.076, 11.713], [7.493, 9.405, 13.612], [9.281, 9.33, 19.044], [2.727, 6.827, 14.7]]}, "structure_after_r2SCAN": {"cell_angstrom": [10.5, 10.5, 28.0], "elements": "O O O O O Si Si O Si Si Si O Si Si O O O Si O Si Si O O Si Si Si O O O O O Si O O O O O O O O Si O O O Si O O O O O O O O Si O O O Si Si O Si Si Si O Si O Si O O O O O Hf O O O Hf O Hf O O O O O O O Hf O O O Hf Hf O O O O Hf O O O O O O Hf Hf O Hf O Hf O O Hf O O Hf Hf O O Hf O Hf O Hf O Hf O Hf O O Hf O Hf O O Hf O O O O O O O Hf Hf O O O Sn O Sn O Sn O O O Sn", "tags": "101011000000111100101101001100010011001110100001010111001011010010110110211222221212112212212221212111111112222111222112211211122212121221211211111111111111", "positions_angstrom": [[9.889, 7.188, 10.16], [6.463, 9.793, 5.292], [6.23, 6.415, 12.865], [7.145, 3.904, 5.673], [4.924, 4.717, 11.489], [9.337, 0.778, 9.056], [5.062, 9.721, 6.13], [4.737, 3.018, 6.216], [2.286, 0.317, 6.21], [1.471, 7.931, 7.479], [6.609, 5.971, 8.565], [3.157, 4.156, 7.946], [2.051, 5.129, 11.824], [9.667, 5.931, 11.169], [1.366, 8.27, 9.09], [2.698, 3.764, 12.477], [5.326, 6.929, 8.191], [5.747, 4.28, 6.408], [2.668, 6.355, 12.623], [3.699, 2.698, 7.406], [0.215, 8.582, 10.197], [4.48, 2.152, 11.316], [3.79, 0.089, 5.574], [4.28, 3.441, 12.254], [8.681, 3.822, 6.241], [6.807, 9.943, 8.559], [9.899, 9.943, 9.81], [0.337, 2.233, 15.032], [4.597, 8.189, 6.02], [6.177, 4.528, 7.959], [0.676, 4.201, 8.585], [3.694, 1.648, 9.987], [8.748, 3.639, 7.861], [8.982, 10.395, 5.353], [0.45, 5.196, 11.858], [6.697, 6.053, 10.178], [1.889, 9.407, 6.921], [8.011, 6.479, 7.844], [9.765, 2.177, 9.775], [7.701, 0.745, 8.998], [2.145, 4.031, 9.191], [4.516, 2.015, 8.625], [5.125, 3.312, 13.665], [9.978, 0.842, 7.569], [9.97, 1.032, 5.953], [5.452, 10.163, 7.669], [8.366, 7.775, 5.53], [2.324, 2.54, 9.863], [2.732, 6.909, 7.226], [2.057, 8.514, 14.125], [0.962, 0.732, 5.346], [2.912, 5.55, 18.46], [8.816, 6.554, 12.368], [0.797, 9.138, 13.338], [9.45, 2.54, 5.594], [2.49, 1.681, 7.083], [4.54, 7.372, 11.049], [7.912, 9.303, 5.871], [5.845, 9.885, 13.93], [6.438, 9.169, 9.902], [9.066, 6.73, 6.585], [5.588, 6.187, 11.364], [4.341, 6.862, 6.881], [4.889, 5.607, 5.976], [1.426, 1.066, 14.748], [9.337, 5.275, 5.903], [9.708, 3.683, 9.148], [3.476, 0.04, 10.102], [0.046, 7.358, 6.915], [2.472, 5.183, 10.256], [9.095, 4.71, 10.242], [7.828, 9.237, 7.505], [8.778, 9.036, 20.632], [8.413, 5.652, 18.183], [0.864, 1.85, 18.007], [-0.609, 0.286, 20.352], [6.11, 7.285, 21.723], [4.958, 2.036, 22.162], [3.519, 2.034, 20.642], [2.15, 9.027, 22.104], [6.182, 9.331, 17.773], [-0.294, 5.536, 22.168], [5.875, 4.064, 16.062], [4.959, 5.539, 22.162], [4.225, 5.751, 14.9], [0.628, 5.791, 14.937], [6.11, 3.786, 21.728], [2.149, 5.53, 22.116], [5.681, 7.092, 16.848], [-0.608, 3.784, 20.355], [8.775, 2.036, 20.635], [9.653, 5.553, 16.237], [2.113, 0.284, 20.157], [4.639, 3.784, 20.346], [2.15, 2.026, 22.121], [5.121, 10.18, 12.523], [8.777, 5.536, 20.631], [3.278, 1.993, 18.62], [-0.294, 2.033, 22.172], [8.518, 3.711, 16.352], [6.137, 1.911, 17.456], [2.936, 1.619, 14.724], [5.902, 0.767, 14.798], [4.643, 2.01, 15.712], [7.113, 3.749, 17.868], [0.337, 4.209, 17.241], [-0.522, 9.13, 16.652], [4.64, 7.282, 20.337], [3.521, 5.532, 20.642], [2.116, 7.272, 20.156], [7.397, 2.04, 22.1], [1.838, 7.456, 18.136], [4.956, 8.832, 14.788], [0.159, 7.116, 17.186], [0.858, 7.281, 21.741], [0.857, 3.781, 21.748], [7.366, 3.786, 20.143], [5.755, 5.106, 18.413], [7.33, 7.409, 17.93], [7.366, 0.29, 20.143], [6.107, 0.286, 21.725], [8.88, 0.385, 16.604], [2.24, 0.317, 17.955], [7.397, 9.036, 22.093], [2.051, 3.567, 18.085], [0.976, 0.245, 13.425], [7.384, 0.418, 18.006], [2.114, 3.774, 20.164], [-0.293, 9.034, 22.169], [3.523, 9.032, 20.634], [3.386, 3.651, 16.622], [0.859, 0.282, 21.743], [1.169, 0.015, 16.055], [-0.606, 7.286, 20.347], [4.428, 5.42, 16.974], [4.959, 9.036, 22.155], [7.398, 5.54, 22.095], [8.44, 7.747, 16.181], [7.368, 7.284, 20.14], [3.321, 8.946, 18.482], [3.01, 7.291, 16.48], [4.637, 0.286, 20.34], [9.869, 2.286, 16.724], [4.555, 8.847, 16.675], [10.0, 8.671, 14.315], [0.836, 9.262, 18.179], [7.898, 5.719, 14.836], [4.755, 9.278, 10.871], [3.903, 0.299, 16.727], [8.267, 7.552, 13.957], [8.521, 2.148, 18.525], [6.035, 5.04, 14.289], [0.689, 8.741, 11.764], [7.312, 9.212, 13.679], [8.633, 9.022, 18.448], [2.397, 6.626, 14.529]]}, "run_times": ["melt and quench of 2 cells with the learned potential PET-MAD, 64 runs (156 atoms): 2,024 to 5,084 s each on 4 vCPUs (AMD EPYC, Intel Xeon).", "r²SCAN relaxation, 128 runs (156 atoms): 91 to 918 s each on 16 vCPUs (AMD EPYC, Intel Xeon).", "HSE06 single point, 4 runs (156 atoms): 401 to 711 s each on 16 vCPUs (AMD EPYC, Intel Xeon)."]}